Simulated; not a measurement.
{"formula": "HgPd2PtO6", "space_group": "Cmmm", "property": "electric field gradients and quadrupole couplings", "method": {"name": "r²SCAN", "program": "dft", "known_error": "These runs use's own PAW data, which differ from the ground state's."}, "notes": ["The gradients are for atoms at rest. Vzz is the tensor's principal value of largest size. A coupling is the size of eQVzz/h, for the isotope's tabulated quadrupole moment Q (Stone, IAEA, INDC(NDS)-0833, 2021). A site's number counts its element's sites in the structure's order.", "Spin–orbit coupling is left out, which can move the gradients at and beside Hg and Pt. In our tests it moved some heavy elements' by next to nothing, and Bi's in Bi₂Se₃ by over half.", "We haven't compared a gradient at Hg with measurement, so the known error doesn't cover it."], "caution": "Some of these results are doubtful; see the notes after them.", "values": {"sites": {"Hg": {"Vzz_1e21_V_per_m2": -22.0, "asymmetry": 0.62, "Vzz_axis": "along b", "isotope": "201Hg", "quadrupole_coupling_size_MHz": 206, "highest_NQR_line_MHz": 109}, "Pd": {"Vzz_1e21_V_per_m2": null}, "Pt": {"Vzz_1e21_V_per_m2": null}, "O1": {"Vzz_1e21_V_per_m2": -13.3, "asymmetry": 0.47, "isotope": "17O", "quadrupole_coupling_size_MHz": 8.2, "highest_NQR_line_MHz": 2.37}, "O2": {"Vzz_1e21_V_per_m2": -10.6, "asymmetry": 0.05, "isotope": "17O", "quadrupole_coupling_size_MHz": 6.57, "highest_NQR_line_MHz": 1.97}}}, "structure": {"cell": {"a": 7.277, "b": 10.316, "c": 3.134}, "sites": [["Hg", "2a", 0, 0, 0], ["Pd", "4f", 0.25, 0.25, 0.5], ["Pt", "2b", 0.5, 0, 0], ["O", "4j", 0, 0.1696, 0.5], ["O", "8p", 0.2005, 0.3715, 0]], "relaxed_in": "r²SCAN", "starting_structure": "a calculated one from the Open Quantum Materials Database"}, "ground_state": {"method": "r²SCAN", "program": "dft", "energy_above_hull_meV_per_atom": 35, "magnetic_order": "none"}, "notes_on_the_results": {"notes": ["In 10²¹ V/m², Vzz comes out as −6.34 (asymmetry 0.50) at Pd and +10.5 (asymmetry 0.36) at Pt. That isn't given as a value, since it's what is left of large parts that cancel, on which our codes have disagreed.", "At O1 and O2, a coarser mesh of k-points may change the gradient by up to a quarter, or by 0.04 × 10²¹ V/m² where it is small.", "The remaining notes are on the crystal's structure and ground state.", "The ground state's bands, in r²SCAN, touch or overlap only slightly, and that functional can close a real gap."]}, "run_times": {"this_property": ["r²SCAN single point with electric field gradients (10 atoms, 3,146 k-points): 2.4 min on 4 vCPUs (Intel Xeon).", "r²SCAN single point with electric field gradients on a coarser k-mesh as a check (10 atoms, 1,620 k-points): 80 s on 4 vCPUs (Intel Xeon).", "Together these used 15 vCPU-minutes."]}}